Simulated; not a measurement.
{"formula": "C4H16N2O8S2Zn", "space_group": "C2/m", "property": "refractive index and optical absorption", "method": {"name": "r²SCAN+rVV10 by independent particles, moved to HSE06's gap, without excitons, local fields, phonons or spin–orbit coupling", "program": "dft", "known_error": "In our tests on 54 crystals with direct gaps over 1.2 eV, it missed the refractive index measured below the gap by 3% on average, while Abbe numbers were about a quarter too high, and absorption near the edge was often only half the measured."}, "notes": ["Local fields would lower the index and the absorption most for light polarised perpendicular to its chains.", "The onsets share the error of HSE06's gap. In our tests on 19 crystals other than halides to which it gave over 6 eV, HSE06 missed the measured gap, mostly an edge of absorption, by 0.65 eV on average, and was usually too narrow.", "The remaining notes are on the crystal's structure and ground state.", "The gap in r²SCAN+rVV10 is typically 20 to 30% too narrow, by our tests."], "structure": {"cell": {"a": 17.098, "b": 9.171, "c": 8.833, "beta": 119.75}, "sites": [["N", "4i", 0.1521, 0, 0.4296], ["N", "4i", 0.3242, 0, 0.0903], ["H", "4i", 0.1037, 0, 0.3005], ["H", "4i", 0.2141, 0, 0.437], ["H", "4i", 0.26, 0, -0.0183], ["H", "4i", 0.3714, 0, 0.0509], ["H", "8j", 0.0847, 0.1351, 0.52], ["H", "8j", 0.0995, 0.3692, 0.6905], ["H", "8j", 0.1494, 0.2283, 0.4418], ["H", "8j", 0.1692, 0.2714, 0.885], ["H", "8j", 0.2044, 0.1362, 0.6472], ["H", "8j", 0.2189, 0.3649, 0.7752], ["Zn", "4g", 0, 0.2562, 0], ["C", "8j", 0.1471, 0.1352, 0.5156], ["C", "8j", 0.1653, 0.3661, 0.8076], ["O", "4i", 0.1357, 0, 0.1051], ["O", "4i", 0.1439, 0, 0.8377], ["O", "4i", 0.3343, 0, 0.5733], ["O", "4i", 0.4947, 0, 0.783], ["O", "8j", 0.0245, 0.1315, 0.8481], ["O", "8j", 0.1091, 0.3677, 0.1544], ["S", "4i", 0.0852, 0, 0.9147], ["S", "4i", 0.4035, 0, 0.757]], "relaxed_in": "r²SCAN+rVV10", "starting_structure": "a measured one from the Crystallography Open Database"}, "values": {"refractive_index_at_long_wavelengths": 1.54, "electronic_permittivity": 2.36, "refractive_index_at_589_nm": 1.55, "refractive_index_at_589_nm_by_polarisation": {"at 14° from c": 1.54, "along b": 1.55, "at 43° from a": 1.55}, "birefringence_at_long_wavelengths": 0.014, "birefringence_at_589_nm": 0.014, "abbe_number": 81, "onset_of_direct_absorption_at_1_per_μm_eV": 7.28, "onset_above_band_gap_eV": 0.45, "onset_of_direct_absorption_at_10_per_μm_eV": 8.56, "direct_absorption_at_589_nm_per_μm": 0, "efficiency_of_an_ideal_solar_cell_0.5_μm_thick_by_direct_absorption_percent": 0.0}, "ground_state": {"method": "r²SCAN+rVV10", "program": "dft", "energy_above_hull_meV_per_atom": 139, "magnetic_order": "none"}, "notes_on_the_results": {"notes": ["Every transition is moved up by 1.32 eV, which makes the least direct gap 6.86 eV, as in HSE06. The band gap in HSE06 is 6.83 eV, and without phonons nothing is absorbed between the two.", "The transition across r²SCAN+rVV10's least direct gap, at Γ, is forbidden or nearly so: its Kane energy 2|p|²/m is under 0.01 eV. The first transition at that point whose mean Kane energy is 1 eV or more lies 1.53 eV higher.", "Direct absorption that is under 1 per μm, but can still matter in a thick piece, begins at the least direct gap of 6.86 eV.", "Some polarisation reaches 1 per μm at 7.21 eV, and at 7.37 eV all of them do, a spread of 0.17 eV. The first polarisation lies along b and the last along c, 90° apart.", "Up to 14 eV, the mean ε₂, smoothed, has a peak of 0.89 at 9.0 eV.", "The remaining notes are on the crystal's structure and ground state.", "Its volume ends 6% smaller than in the measured structure from which it began. The calculation leaves out thermal and zero-point expansion."]}, "run_times": {"this_property": ["HSE06 single point with band energies (66 atoms, 12 k-points, bands at 5 k-points): 1.8 min on 16 vCPUs (Intel Xeon).", "r²SCAN+rVV10 single point with independent-particle optics, 2 runs (66 atoms, 30 k-points): 35 s (1 k-point for the optics, 111 empty bands) and 7.1 min (160 empty bands) on 16 vCPUs (AMD EPYC).", "Together these used 2.5 vCPU-hours."]}}